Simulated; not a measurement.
{"material": "amorphous SiO₂/largely crystalline HfO₂ with an oxide layer of 75% Lu and 25% Dy", "family": "dipole layers between amorphous silica and largely crystalline hafnia", "design": {"dopant": "Dy", "codopant": "Lu", "share": 75}, "added_cations_1e14_per_cm2": {"Dy": 1.81, "Lu": 5.44}, "method": "Learned potentials made this structure. NEP89 quenched the two films, and PET-MAD relaxed them, and then, with every mass set to 25 u, melted the middle of the stack at 5000 K, held it at 3200 K for 4.5 ps, cooled it to 1400 K in 9 ps and then to 100 K, and relaxed it. r²SCAN in our DFT code at 500 eV (PAW, Γ point, dipole correction) then relaxed it for up to 12 steps, towards 0.12 eV/Å. Atoms tagged 0 stayed where the potentials put them, and those tagged 2 moved as one body. The undoped stacks' and crystalline oxides' values were calculated beforehand in our DFT code, with the same PAW files. A threshold shift is the vacuum step of a blank, which is the same stack with a layer of HfO₂, less this stack's. The learned potential is poor for open 4f shells, so it melted Y in place of Dy, and only the DFT relaxation tells the two apart. There Dy is trivalent, with its 4f electrons held in the core, so their levels are left out of the gap.", "check_against_measurements": "This method missed its check: for six elements, differences between mean shifts were 0.32 V off, where 0.25 was allowed and predicting no change gives 0.44. That supports a large change's direction, and not its size. The other quantities are unchecked. Measured with Dy alone, in other stacks: about −0.25 V from a 1 nm cap, of which an unknown share reached the interface (Van Elshocht et al., Journal of Vacuum Science and Technology B 27, 209, 2009). No measured shift was compared for Lu.", "limits": "There is no silicon channel, gate metal or fixed charge, and the layer was put at the interface by hand. The potentials have no explicit long-range electrostatics. PET-MAD's energies favour large dipoles more than r²SCAN's do, so it probably exaggerates differences between layers. The slab's free faces can set its gap. The melt's height is fixed by an assumed volume for each oxide, which the added thickness mostly repeats.", "note": "This is one small glass. Its step scatters from glass to glass by 0.6 to 1.2 V, depending on the layer, so only the mean of many is a prediction. A state's shares are as our DFT code divides it among the atoms, and another division would give other shares.", "caution": "Some of these results are doubtful; see the notes after them.", "zero_of_the_shifts": "The blank only adds HfO₂ to HfO₂, which should shift nothing, yet its vacuum step lies 0.26 ± 0.05 V from that of the stack with no layer, for an unknown cause. So the zero of these shifts is unsure by about that much, and those from the blank were mostly more negative than the measured ones.", "threshold_shift_of_all_cells_V": {"mean": -0.384, "standard_error": 0.072, "cells": 127, "mean_from_the_stack_with_no_layer": -0.117}, "r2SCAN": {"vacuum_step_hafnia_less_silica_eV": -1.125, "slab_gap_eV": 3.961, "highest_filled_state_shares": {"O": 0.95, "Si": 0.0, "Hf": 0.04, "Dy": 0.01, "Lu": 0.0}, "lowest_empty_state_shares": {"O": 0.46, "Si": 0.01, "Hf": 0.44, "Dy": 0.06, "Lu": 0.02}, "threshold_shift_V": -0.802, "largest_force_left_eV_per_angstrom": 0.107, "dopants": {"Dy": {"effective_coordination_number": 5.44, "oxygen_bond_angstrom": 2.253, "share_of_its_oxygens_on_Si": 0.17, "share_of_its_oxygens_on_Hf": 1.0}, "Lu": {"effective_coordination_number": 5.32, "oxygen_bond_angstrom": 2.188, "share_of_its_oxygens_on_Si": 0.59, "share_of_its_oxygens_on_Hf": 0.48}}, "Si_O_Si_bridges": 40, "oxygens_on_one_Si": 17, "O_O_bonds": 0}, "structure_from_the_learned_potentials": {"cell_angstrom": [10.5, 10.5, 29.0], "elements": "O O O O Si O O Si Si Si O O Si O O O O Si Si O O O O O Si Si O Si O O O O O Si Si Si O Si Si Si Si O O O O O O Si O O O O O O O O O O Si Si Si O O Si O O Si O O O Si O O O O O Hf O O Hf O O O O Hf O O O O O O O Hf O Hf O Hf O O Hf O O Hf Hf Hf Hf O Hf Hf O O Hf O O Hf O O O O O O Hf Hf O Hf O O O O O Hf Hf Hf O O Hf O Hf O O Hf O O O O O Dy Lu O O O Lu Dy O Lu O Lu O Lu Lu O O O O", "tags": "10110100000110001001000101100101011111111000110110010101111011101001000121111222212212211111221112221112111221121212212121112112121222221221122211111111111111111111", "positions_angstrom": [[10.099, 5.547, 10.137], [8.428, 9.501, 7.366], [1.124, 2.617, 9.61], [9.417, 7.511, 14.35], [6.46, 1.243, 5.89], [8.872, 8.852, 12.013], [7.334, 5.438, 5.607], [0.918, 10.482, 6.404], [5.293, 10.36, 8.134], [8.407, 6.592, 6.065], [3.147, 2.494, 5.973], [2.468, 4.033, 11.095], [7.728, 9.397, 10.989], [2.041, 4.934, 5.943], [6.105, 4.55, 7.856], [6.341, 0.931, 7.482], [5.059, 10.342, 9.74], [0.314, 2.493, 8.216], [7.405, 8.448, 8.062], [2.228, 6.335, 10.352], [0.814, 1.424, 7.126], [8.409, 8.034, 5.234], [5.873, 8.886, 7.673], [4.576, 5.378, 9.919], [0.693, 5.272, 6.811], [4.977, 10.312, 11.363], [7.913, 0.394, 10.347], [3.574, 0.929, 6.018], [9.287, 2.164, 8.61], [5.251, 2.875, 9.856], [3.861, 0.274, 7.494], [3.783, 9.513, 12.215], [2.281, 0.068, 5.506], [0.932, 9.463, 9.212], [9.908, 5.467, 11.764], [9.989, 8.177, 13.018], [4.765, 1.356, 11.907], [0.818, 6.443, 9.55], [9.263, 1.191, 9.946], [6.673, 8.389, 14.852], [0.555, 3.34, 16.61], [7.872, 6.982, 7.557], [10.147, 10.115, 5.455], [5.003, 0.852, 5.22], [6.34, 9.566, 11.817], [0.398, 8.0, 9.795], [0.218, 3.897, 7.475], [5.355, 2.847, 11.5], [8.067, 5.697, 17.709], [9.927, 5.966, 6.04], [1.153, 6.205, 8.038], [0.169, 6.844, 12.255], [7.592, 0.254, 5.229], [10.362, 7.231, 17.011], [3.555, 4.084, 7.983], [10.342, 0.025, 9.682], [1.616, 1.861, 12.213], [6.831, 3.093, 12.085], [1.197, 3.028, 11.212], [6.264, 4.364, 6.225], [3.502, 5.265, 11.172], [2.294, 9.61, 10.016], [8.482, 5.193, 12.447], [4.898, 4.13, 8.897], [9.673, 2.028, 11.245], [6.743, 2.852, 5.775], [3.355, 4.049, 6.358], [0.207, 4.079, 12.146], [0.94, 9.397, 7.608], [4.732, 4.597, 5.669], [8.635, 9.6, 5.757], [7.578, 8.432, 9.687], [4.588, 9.539, 21.965], [5.601, 9.752, 18.694], [8.209, 2.054, 14.617], [5.739, 1.178, 16.26], [9.028, 6.219, 15.907], [7.357, 0.792, 23.725], [2.059, 9.537, 21.759], [0.817, 2.539, 23.347], [7.357, 7.795, 23.736], [7.462, 4.807, 15.211], [7.357, 4.288, 23.731], [4.914, 4.293, 23.773], [4.048, 7.286, 14.217], [4.913, 7.787, 23.776], [4.592, 2.541, 21.96], [5.326, 3.731, 17.069], [0.08, 1.919, 15.957], [0.747, 0.121, 18.761], [1.066, 8.049, 19.054], [4.06, 6.916, 17.574], [6.062, 2.54, 23.354], [9.835, 9.538, 21.968], [2.034, 7.204, 17.213], [3.613, 4.19, 20.144], [6.921, 2.942, 15.875], [4.915, 0.792, 23.776], [7.308, 6.048, 21.776], [6.06, 9.539, 23.357], [0.361, 3.021, 18.298], [5.387, 3.112, 14.522], [2.333, 9.524, 19.638], [0.812, 6.04, 23.35], [9.064, 2.515, 19.137], [7.311, 9.712, 19.616], [3.499, 1.375, 17.608], [3.474, 7.789, 22.244], [6.056, 6.04, 23.357], [4.684, 5.66, 14.946], [10.478, 9.752, 16.297], [8.721, 7.791, 22.258], [10.261, 4.596, 16.028], [7.307, 9.541, 21.772], [3.732, 6.056, 19.434], [4.591, 6.041, 21.957], [10.169, 4.293, 23.778], [5.816, 5.938, 19.22], [2.11, 7.793, 23.723], [8.492, 0.817, 20.084], [9.837, 6.043, 21.964], [7.698, 5.982, 19.595], [10.079, 8.951, 18.065], [8.124, 2.263, 17.488], [3.477, 4.291, 22.242], [7.27, 7.434, 16.039], [2.389, 7.406, 15.232], [2.064, 2.542, 21.759], [3.508, 7.911, 20.16], [2.11, 4.286, 23.716], [4.024, 2.611, 15.948], [3.479, 0.79, 22.242], [8.725, 4.292, 22.256], [10.17, 0.791, 23.776], [9.84, 2.543, 21.964], [0.815, 9.537, 23.349], [3.245, 0.743, 20.158], [8.727, 0.791, 22.254], [2.11, 0.787, 23.713], [8.604, 4.219, 20.054], [4.683, 10.178, 17.019], [2.061, 6.046, 21.763], [10.168, 7.788, 23.78], [7.312, 2.545, 21.77], [2.816, 9.3, 17.509], [3.043, 0.847, 15.088], [5.833, 5.882, 16.896], [1.578, 0.566, 16.693], [7.553, 9.688, 14.686], [3.58, 6.518, 12.338], [5.095, 8.792, 15.424], [2.164, 8.133, 11.49], [2.512, 2.6, 19.341], [6.183, 7.377, 13.641], [8.708, 0.412, 15.913], [8.357, 7.93, 19.873], [2.33, 0.32, 13.196], [2.107, 5.602, 18.357], [6.216, 5.047, 13.436], [8.766, 2.986, 12.823], [2.183, 3.362, 16.444], [8.271, 9.829, 17.871], [4.63, 4.213, 12.102], [0.837, 9.159, 13.006]]}, "structure_after_r2SCAN": {"cell_angstrom": [10.5, 10.5, 29.0], "elements": "O O O O Si O O Si Si Si O O Si O O O O Si Si O O O O O Si Si O Si O O O O O Si Si Si O Si Si Si Si O O O O O O Si O O O O O O O O O O Si Si Si O O Si O O Si O O O Si O O O O O Hf O O Hf O O O O Hf O O O O O O O Hf O Hf O Hf O O Hf O O Hf Hf Hf Hf O Hf Hf O O Hf O O Hf O O O O O O Hf Hf O Hf O O O O O Hf Hf Hf O O Hf O Hf O O Hf O O O O O Dy Lu O O O Lu Dy O Lu O Lu O Lu Lu O O O O", "tags": "10110100000110001001000101100101011111111000110110010101111011101001000121111222212212211111221112221112111221121212212121112112121222221221122211111111111111111111", "positions_angstrom": [[10.142, 5.584, 10.107], [8.428, 9.501, 7.366], [1.148, 2.656, 9.603], [9.572, 7.59, 14.28], [6.46, 1.243, 5.89], [8.949, 8.854, 11.923], [7.334, 5.438, 5.607], [0.918, 10.482, 6.404], [5.293, 10.36, 8.134], [8.407, 6.592, 6.065], [3.147, 2.494, 5.973], [2.608, 4.07, 11.065], [7.768, 9.39, 10.943], [2.041, 4.934, 5.943], [6.105, 4.55, 7.856], [6.341, 0.931, 7.482], [5.087, 10.359, 9.747], [0.314, 2.493, 8.216], [7.405, 8.448, 8.062], [2.288, 6.348, 10.346], [0.814, 1.424, 7.126], [8.409, 8.034, 5.234], [5.873, 8.886, 7.673], [4.649, 5.421, 9.874], [0.693, 5.272, 6.811], [5.054, 10.36, 11.367], [7.93, 0.348, 10.23], [3.574, 0.929, 6.018], [9.287, 2.164, 8.61], [5.239, 2.878, 9.852], [3.861, 0.274, 7.494], [3.892, 9.528, 12.248], [2.281, 0.068, 5.506], [0.989, 9.485, 9.209], [10.003, 5.503, 11.727], [10.09, 8.242, 12.926], [4.835, 1.398, 11.924], [0.876, 6.472, 9.55], [9.282, 1.169, 9.928], [7.008, 8.547, 14.78], [0.833, 3.443, 16.394], [7.872, 6.982, 7.557], [10.147, 10.115, 5.455], [5.003, 0.852, 5.22], [6.418, 9.623, 11.821], [0.466, 8.028, 9.794], [0.218, 3.897, 7.475], [5.43, 2.89, 11.486], [8.335, 5.81, 17.612], [9.927, 5.966, 6.04], [1.153, 6.205, 8.038], [0.28, 6.875, 12.214], [7.592, 0.254, 5.229], [10.656, 7.305, 16.911], [3.555, 4.084, 7.983], [10.405, 0.049, 9.66], [1.717, 1.905, 12.182], [6.932, 3.118, 11.977], [1.349, 3.082, 11.178], [6.264, 4.364, 6.225], [3.626, 5.327, 11.158], [2.367, 9.634, 9.99], [8.587, 5.244, 12.423], [4.898, 4.13, 8.897], [9.673, 1.926, 11.268], [6.743, 2.852, 5.775], [3.355, 4.049, 6.358], [0.297, 4.094, 12.062], [0.94, 9.397, 7.608], [4.732, 4.597, 5.669], [8.635, 9.6, 5.757], [7.562, 8.386, 9.685], [4.989, 9.726, 21.847], [5.957, 9.976, 18.567], [8.404, 2.188, 14.607], [6.015, 1.371, 16.17], [9.272, 6.316, 15.831], [7.758, 0.979, 23.606], [2.46, 9.724, 21.64], [1.218, 2.726, 23.229], [7.758, 7.982, 23.618], [7.658, 4.975, 15.166], [7.758, 4.475, 23.612], [5.315, 4.48, 23.655], [4.367, 7.553, 14.05], [5.315, 7.974, 23.658], [4.994, 2.728, 21.842], [5.53, 3.916, 16.972], [0.372, 2.0, 15.776], [1.026, 0.205, 18.735], [1.48, 8.16, 18.872], [4.378, 7.169, 17.487], [6.463, 2.727, 23.235], [10.237, 9.725, 21.849], [2.372, 7.379, 17.066], [3.994, 4.383, 20.038], [7.171, 3.105, 15.883], [5.316, 0.978, 23.658], [7.709, 6.235, 21.657], [6.462, 9.726, 23.238], [0.738, 3.092, 18.092], [5.664, 3.299, 14.437], [2.676, 9.701, 19.535], [1.213, 6.227, 23.231], [9.442, 2.696, 19.041], [7.662, 9.916, 19.488], [3.769, 1.615, 17.506], [3.875, 7.976, 22.126], [6.458, 6.227, 23.238], [4.914, 5.91, 14.838], [10.823, 9.841, 16.252], [9.122, 7.978, 22.14], [10.461, 4.67, 15.869], [7.708, 9.728, 21.653], [4.054, 6.249, 19.315], [4.992, 6.228, 21.838], [10.57, 4.48, 23.66], [6.131, 6.125, 19.116], [2.511, 7.98, 23.604], [8.856, 1.005, 19.975], [10.238, 6.23, 21.845], [8.013, 6.152, 19.485], [10.378, 9.002, 17.994], [8.439, 2.46, 17.443], [3.878, 4.478, 22.123], [7.554, 7.618, 16.014], [2.735, 7.763, 15.088], [2.465, 2.729, 21.64], [3.87, 8.101, 20.06], [2.512, 4.473, 23.598], [4.267, 2.78, 15.793], [3.88, 0.977, 22.124], [9.126, 4.478, 22.138], [10.571, 0.978, 23.658], [10.241, 2.73, 21.846], [1.217, 9.724, 23.23], [3.605, 0.919, 20.035], [9.128, 0.978, 22.135], [2.511, 0.974, 23.594], [8.995, 4.416, 19.939], [4.994, 10.356, 16.904], [2.462, 6.233, 21.645], [10.569, 7.975, 23.662], [7.714, 2.732, 21.651], [3.163, 9.514, 17.43], [3.311, 0.94, 15.031], [6.099, 6.059, 16.782], [1.864, 0.721, 16.69], [7.922, 9.825, 14.583], [3.766, 6.623, 12.251], [5.443, 9.012, 15.317], [2.259, 8.162, 11.471], [2.888, 2.799, 19.245], [6.505, 7.53, 13.582], [9.051, 0.552, 15.841], [8.738, 8.111, 19.704], [2.435, 0.376, 13.214], [2.496, 5.72, 18.154], [6.406, 5.15, 13.38], [8.847, 3.014, 12.756], [2.428, 3.559, 16.1], [8.619, 10.024, 17.766], [4.744, 4.28, 12.085], [0.911, 9.232, 12.909]]}, "notes_on_the_results": {"known_limit": "Where our DFT code holds a lanthanide's 4f shell in the core, it uses pslibrary's PAW files with an added f projector. That projector was set by agreement with VASP, so a repeat in VASP isn't wholly independent. "}, "run_times": ["melt and quench of 2 cells with the learned potential PET-MAD, 64 runs (164 atoms): 2,667 to 5,602 s each on 4 vCPUs (AMD EPYC, Intel Xeon).", "r²SCAN relaxation in our DFT code, 127 runs (164 atoms): 112 to 2,844 s each on 16 vCPUs (AMD EPYC, Intel Xeon).", "HSE06 single point in our DFT code, 4 runs (164 atoms): 563 to 2,771 s each on 16 vCPUs (AMD EPYC, Intel Xeon)."]}